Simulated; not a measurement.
{"what": "Modifying a surface, as before an etch: added H, on bare Rh(111)", "coverage": "6 H atoms in the cell, which is 8.0 per nm², or 1/2 for each (1×1) cell of the unreconstructed face", "series": "The coverage changes, through 1, 3, 4, 6, 9, 12 and 18 in the cell.", "method": "Plane-wave PAW DFT in our DFT code, with a smooth cutoff centred on 570 eV, a shifted 4×4 mesh, a dipole correction, and Gaussian smearing of 0.2 eV, extrapolated to zero. Slabs and gases were relaxed in r²SCAN+rVV10. RPBE and rev-vdW-DF2 are single points on the r²SCAN+rVV10 structures and lattice, and of those only rev-vdW-DF2 has dispersion. The cell keeps the untreated lattice, so a modified layer can be strained. Energies have no zero-point, thermal or spin–orbit terms, and none is a barrier. Each slab's energy had a search for lower electronic states, spin-polarised ones included. Each gas is the lowest of a few shapes, in each functional's own lowest spin, which needn't be the measured ground state.", "starting_surface": "Rh₆₀, over 74.6 Å². The slab was cut from the bulk crystal, with 5 atomic layers. The lowest 2 are held at the bulk's places.", "search": "Basin hopping with short anneals, on the learned potentials PET-MAD-XS and PET-MAD-S (1.6), which have no spin, tried 11,556 structures, with the added atoms on the surface, in its bonds and beneath it. The lowest structures with other added elements were also tried here, first on a learned potential. The structure shown was missed by this coverage's own search, and made from the lowest with another element in the added one's place. The surface's own atoms could move, but none was added or lost. A structure didn't count if a molecule had come off (but for a hydride that hydrogen bonds hold), if two like added atoms had bonded, if one lay among the held atoms, or if it stood over 6 Å above the starting top. DFT calculated 17 of them and relaxed 6, with PET-MAD-S choosing the optimiser's steps. The lowest in this cell needn't be the real surface's form, nor one that it can reach.", "known_errors": "This kind's check against measurements passed for structures, and missed for energies and levels. In r²SCAN+rVV10, 25 bond lengths of adatoms on metals, Si and Ge were off by a mean 1.3% (0.03 Å), and the commonest site was right in all 30 layers, though for I on Ni(100) the lowest structure was a rebuilt one, and not the measured overlayer. It overbound H, O, Cl and I on metals by a mean 12% of the bond to the free atom (0.41 eV in 14 cases, against a mark of 8%), and by 28% in the four with a halogen. On those 14, rev-vdW-DF2 erred by 12% and RPBE by 5%. They take the lowest calculated coverage, which can be below the measured one. In r²SCAN+rVV10, eight changes of a work function, ionisation energy or electron affinity were off by a mean 38% (0.51 eV, against a mark of 25%), and 11 of 12 measured signs were right. The largest error was 87% (2.6 eV), for O on diamond, where the search found a rebuilt layer that the real surface needn't have. Against nine measured enthalpies of reactions among main-group gases, the bare electronic energies were off by a mean 2% (0.16 eV) in r²SCAN+rVV10, 8% in RPBE, 5% in rev-vdW-DF2 and 2% in HSE06. Against four of tungsten's fluorides, which also lack spin–orbit coupling, r²SCAN+rVV10 overbound by a mean 7% (0.9 eV). Removal energies haven't been checked against measurements, and aren't etch rates. They can jump by several eV between coverages, with how well the hole heals. Of about 1,600 whose remaining atoms another calculation also reached, a fifth were over 10% lower with the rest in its lowest known form. RPBE's removal energies can be far below the others'. In one test each on Si, TiN and HfO₂, relaxing the slabs in RPBE at its own volume raised them by 1, 5 and 19% (up to 0.65 eV), which closed under a fifth of that difference. A second search, twice as hard and from another seed, ended over 0.05 eV a cell above or below the first in 3 of 78 plain overlayers, and in 33 of 76 rebuilt layers. Those 33 differed by a median 3% of the mean reaction energy (0.04 eV), and four by over 10%. On the same structures and one k-point, VASP differed from our DFT code by a mean 0.7% in both 173 reaction energies (0.01 eV) and 100 removal energies (0.03 eV).", "doubts": ["Some of these results are doubtful; see the notes after them."], "lowest_structure_in_r²SCAN+rVV10": "The added atoms lie on the surface, and break none of its back bonds.", "reaction_energies_eV (negative is downhill)": [{"reaction": "1/2 H₂(g) → H(surface)", "mean_from_the_starting_surface": {"r²SCAN+rVV10": -0.62, "RPBE": -0.35, "rev-vdW-DF2": -0.51}, "methods_on_its_sign": "they agree", "mean_from_4_to_6_in_the_cell": {"r²SCAN+rVV10": -0.61, "RPBE": -0.33, "rev-vdW-DF2": -0.49}}, {"reaction": "H(g) → H(surface)", "mean_from_the_starting_surface": {"r²SCAN+rVV10": -2.95, "RPBE": -2.64, "rev-vdW-DF2": -2.94}, "methods_on_its_sign": "they agree"}], "taking_off_an_atom": {"about": "The energy to take one atom of the surface into the gas, alone or with ligands from within 5 Å. PET-MAD-S ranked up to 12 unlike atoms that have enough within that reach, mostly with only their own and the nearest others, and DFT relaxed what the easiest of those left behind. That had no further search, so each value is an upper bound on its reaction's energy in this cell. A lone atom was taken from a modified site. Bonds and moves are net changes, since a like atom can drop into the hole. Only these products were tried.", "from_this_surface": [{"leaves_as": "Rh(g)", "its_unpaired_electrons_in_r²SCAN+rVV10": 3, "energy_eV": {"r²SCAN+rVV10": 7.08, "RPBE": 6.01, "rev-vdW-DF2": 7.32}, "methods_on_the_sign": "they agree", "bonds_cut": {"Rh–Rh": 9, "Rh–H": 1}, "atoms_tried": 3, "largest_move_of_the_rest_Å": 0.21, "doubts": ["Some of these results are doubtful; see the notes after them."], "notes_on_the_results": {"doubts": ["It's magnetic in r²SCAN+rVV10 (10.4 μB over all atoms) but hardly or not at all in RPBE, so that may be r²SCAN's known excess of magnetism.", "In r²SCAN+rVV10 the program warned of: unconfirmed state.", "In RPBE the program warned of: unconfirmed state.", "In rev-vdW-DF2 the program warned of: unconfirmed state."]}}], "from_the_starting_surface": [{"leaves_as": "Rh(g)", "its_unpaired_electrons_in_r²SCAN+rVV10": 3, "energy_eV": {"r²SCAN+rVV10": 7.18, "RPBE": 6.11, "rev-vdW-DF2": 7.41}, "methods_on_the_sign": "they agree", "bonds_cut": {"Rh–Rh": 9}, "atoms_tried": 1, "largest_move_of_the_rest_Å": 0.04, "doubts": ["Some of these results are doubtful; see the notes after them."], "notes_on_the_results": {"doubts": ["It's magnetic in r²SCAN+rVV10 (10.7 μB over all atoms) but hardly or not at all in RPBE, so that may be r²SCAN's known excess of magnetism.", "In r²SCAN+rVV10 the program warned of: unconfirmed state.", "In RPBE the program warned of: unconfirmed state.", "In rev-vdW-DF2 the program warned of: unconfirmed state."]}}]}, "the_modified_layer": {"about": "All in r²SCAN+rVV10, as means over each group. For the surface's own atoms, two numbers are the values before and after the modification. Bonds are judged by distance. A back bond joins two of the starting surface's atoms, other than H and terminal groups, and counts as broken once it's 25% longer or another atom has gone into it. ICOHP (more negative for a stronger covalent bond, and not a bond energy) and the bond order ICOBI come from our DFT code's own, still provisional projection, and compare only between bonds of the same elements. Bader's charges are left out where their basins are in doubt. Löwdin's depend on the projection, and show only trends.", "added_atoms": [{"atoms": "6 H, bonded to 3 Rh, in an fcc hollow", "height_over_those_Å": 0.96, "Bader_charge_e": -0.17, "Löwdin_charge_e": -0.16, "H–Rh": {"length_Å": 1.837, "ICOHP_eV": -1.63, "ICOBI": 0.24}}], "lowest_and_highest_added_atom_over_the_starting_top_Å": [1.0, 1.01], "mean_distance_to_the_nearest_like_added_atom_Å": {"H": 2.71}, "the_surface's_atoms": [{"atoms": "9 Rh, bonded to 1 H of the added atoms", "rise_Å": 0.01, "Bader_charge_e": [-0.05, 0.03], "change_of_Löwdin_charge_e": 0.07, "size_of_the_Hirshfeld_moment_μB": [0.26, 0.16], "back_bonds_an_atom": {"before": 9.0, "kept": 9.0}, "kept_back_bonds": {"to": "Rh", "length_Å": [2.668, 2.666], "ICOHP_eV": [-1.27, -1.22], "ICOBI": [0.255, 0.236]}}, {"atoms": "3 Rh, bonded to 3 H of the added atoms", "rise_Å": 0.08, "Bader_charge_e": [-0.05, 0.13], "change_of_Löwdin_charge_e": 0.14, "size_of_the_Hirshfeld_moment_μB": [0.26, 0.1], "back_bonds_an_atom": {"before": 9.0, "kept": 9.0}, "kept_back_bonds": {"to": "Rh", "length_Å": [2.668, 2.707], "ICOHP_eV": [-1.27, -1.03], "ICOBI": [0.255, 0.196]}}], "broken_back_bonds_in_the_cell": 0, "the_cell's_net_and_summed_absolute_moments_μB": {"before": [8.81, 10.3], "after": [1.97, 9.0], "note": "5.5 of that last sum lies on the held atoms at the slab's back, and not in the modified layer."}}, "levels_eV": {"work_function_before_and_after": {"r²SCAN+rVV10": [5.24, 5.33], "RPBE": [4.99, 5.06], "rev-vdW-DF2": [5.44, 5.46]}, "its_change": {"r²SCAN+rVV10": 0.09, "RPBE": 0.07, "rev-vdW-DF2": 0.02}}, "other_structures": {"others_that_r²SCAN+rVV10_relaxed_to_within_0.01_to_0.2_eV_a_cell": 4, "some_with_other_sites_or_bonds (which needn't be the next lowest)": [{"r²SCAN+rVV10_energy_above_this_one_eV_a_cell": 0.13, "added_atoms": "4 H bonded to 3 Rh, in an hcp hollow; 2 H bonded to 3 Rh, in an fcc hollow. Broken bonds of the surface's own: 0."}, {"r²SCAN+rVV10_energy_above_this_one_eV_a_cell": 0.65, "added_atoms": "6 H bonded to 3 Rh. Broken bonds of the surface's own: 48. New ones: 48."}]}, "structure": {"about": "Relaxed in r²SCAN+rVV10, in Cartesian Å, and without its 36 deepest atoms.", "cell": [[9.279, 0.0, 0.0], [-4.639, 8.036, 0.0], [0.0, 0.0, 28.0]], "added": ["H 2.34 6.70 11.71", "H 4.63 0.02 11.71", "H -0.01 5.34 11.71", "H 6.98 1.38 11.70", "H 2.34 3.98 11.70", "H -2.36 6.70 11.70"], "others": ["Rh 6.20 0.02 10.78", "Rh 1.56 5.33 10.78", "Rh -0.80 6.70 10.78", "Rh -0.79 3.99 10.71", "Rh 3.85 1.37 10.71", "Rh 3.90 6.70 10.71", "Rh 6.15 5.33 10.71", "Rh 1.54 2.64 10.71", "Rh 1.51 0.02 10.71", "Rh -0.74 1.36 10.71", "Rh 3.90 4.00 10.71", "Rh 6.18 2.72 10.71", "Rh 0.77 6.70 8.57", "Rh -1.54 8.03 8.55", "Rh -1.54 5.36 8.55", "Rh 3.09 5.36 8.55", "Rh 0.77 4.02 8.55", "Rh 3.09 8.03 8.55", "Rh 5.41 1.34 8.55", "Rh 5.41 6.70 8.54", "Rh -1.55 2.68 8.54", "Rh 3.09 2.68 8.54", "Rh 5.41 4.02 8.53", "Rh 0.77 1.34 8.53"]}, "second_search": {"method": "A random sample of series was searched again, twice as hard and from another seed, with the same DFT.", "lowest_structure_in_r²SCAN+rVV10": "The added atoms lie on the surface, and break none of its back bonds.", "mean_energy_of 1/2 H₂(g) → H(surface), eV": {"r²SCAN+rVV10": -0.62, "RPBE": -0.35, "rev-vdW-DF2": -0.51}, "change_of_the_work_function_eV": {"r²SCAN+rVV10": 0.09, "RPBE": 0.08, "rev-vdW-DF2": 0.02}}, "notes_on_the_results": {"doubts": ["It's magnetic in r²SCAN+rVV10 (9.0 μB over all atoms) but hardly or not at all in RPBE, so that may be r²SCAN's known excess of magnetism.", "In r²SCAN+rVV10 the program warned of: unconfirmed state.", "In RPBE the program warned of: unconfirmed state.", "In rev-vdW-DF2 the program warned of: unconfirmed state.", "Of the starting surface: It's magnetic in r²SCAN+rVV10 (10.3 μB over all atoms) but hardly or not at all in RPBE, so that may be r²SCAN's known excess of magnetism."]}, "run_times": ["r²SCAN+rVV10 relaxation of the starting surface in our DFT code, with other functionals' single points (60 atoms): 2,460 s on 16 vCPUs (AMD EPYC).", "r²SCAN+rVV10 relaxations of a gas in our DFT code, with other functionals' single points, 3 runs (1 to 2 atoms): 29 to 394 s each on 8 vCPUs (AMD EPYC).", "relaxations with the treatment undone, on the learned potential PET-MAD-S (1.6): 12 s on 32 vCPUs (AMD EPYC 9755).", "r²SCAN+rVV10 relaxations of the surfaces that products leave behind, in our DFT code, with other functionals' single points, 2 runs (59 to 65 atoms): 1,596 to 3,409 s each on 32 vCPUs (AMD EPYC, AMD EPYC 9755).", "basin hopping on the learned potentials PET-MAD-XS and PET-MAD-S (1.6), 4 runs (66 atoms): 777 to 2,445 s each on 16 vCPUs (AMD EPYC, Intel Xeon).", "r²SCAN+rVV10 relaxations of a coverage's candidates in our DFT code, with other functionals' single points, 4 runs (66 atoms): 1,764 to 11,133 s each on 32 vCPUs (AMD EPYC, AMD EPYC 9755).", "relaxations with a learned potential, and not DFT (66 atoms): 2 s on one shared H100."]}